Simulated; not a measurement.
{"formula": "BaSr2IrO6", "space_group": "P2_1/c", "property": "orbital make-up of the electronic states", "method": {"name": "r²SCAN, with Löwdin's projections of the states", "program": "our DFT code", "known_error": "In our tests on 61 crystals, our DFT code and VASP agreed within 0.05 eV on a centre and 1 point on a share nine times in ten, but another choice of orbitals often changes a share by 10 to 60% of itself, and typically moves a centre by 0.1 eV, or by 0.3 for an early metal's d and 0.7 for a metal's p."}, "notes": ["Our DFT code projects the states on free atoms' orbitals, made orthogonal by Löwdin's method, and our own script averages over energy, so counts and shares are approximate.", "A shell's centre is the mean energy of the middle 80% of its filled states, over all its element's atoms, and its marks are the means around their 10% and 90% points. Its count includes its share of the bonds, so a formally empty shell has one too.", "What a shell has below the lowest energy that is counted, as in the 2s bands of N, O and F, is left out, so its count can be short.", "Energies are from the valence-band top, and states are counted down to −12 eV, or −17 for Ba 5p. A shell may have gaps between its marks, so its centre is a mean and needn't be a level. Weight in a distant band can pull a mark far out, and the centre too.", "The shares of the highest filled and the lowest empty state are means over any states that are degenerate with them. Those within 0.3 eV can differ, since a flatter band nearby can outweigh that state.", "The rest of the states lies in shells that aren't named, such as most elements' outer s, or in no orbital, as between the atoms. Most metals' empty p shells aren't projected on, so their neighbours' counts and shares take in part of that weight.", "The empty d shells of Ba and Sr are projected on for the shares, and not for the counts.", "The d shells of Ba and Sr are wide enough to take in part of the neighbours' states, so their weight in the filled states can be too high.", "These states are calculated without spin–orbit coupling, which would split Ba 5p and Ir 5d.", "The remaining notes are on the crystal's structure and ground state.", "With spin–orbit coupling a gap in r²SCAN is usually too narrow, so it needn't be nearer the real one than the gap without.", "The magnetic orders were compared without spin–orbit coupling, which is strong on Ir, and can change which is lowest.", "r²SCAN can choose the wrong magnetic order, or give one to a crystal that really has none."], "caution": "The crystal's structure or ground state is in some doubt; see the notes after the results.", "structure": {"cell": {"a": 5.839, "b": 6.31, "c": 10.243, "beta": 123.99}, "sites": [["Ba", "2a", 0, 0, 0], ["Sr", "4e", 0.2205, 0.0475, 0.7345], ["Ir", "2d", 0.5, 0, 0.5], ["O", "4e", 0.1901, 0.1605, 0.4661], ["O", "4e", 0.2609, 0.7487, 0.9114], ["O", "4e", 0.4075, 0.0814, 0.2931]], "relaxed_in": "r²SCAN", "starting_structure": "a calculated one from the Alexandria database"}, "values": {"filled_shells": {"Ba 5p": {"electrons_per_atom": 5.8, "centre_eV": -11.22, "lower_mark_eV": -11.3, "upper_mark_eV": -9.5}, "Ir 5d": {"electrons_per_atom": 6.0, "centre_eV": -4.82, "lower_mark_eV": -6.0, "upper_mark_eV": -0.2}, "O 2p": {"electrons_per_atom": 5.1, "centre_eV": -2.36, "lower_mark_eV": -5.4, "upper_mark_eV": -0.7}}, "shares_within_0.3_eV_of_the_valence_band_top_percent": {"O 2p": 57, "Ir 5d": 34, "Sr 4d": 3, "Ba 5d": 2, "the rest": 3}, "shares_within_0.3_eV_of_the_conduction_band_bottom_percent": {"Ir 5d": 51, "O 2p": 40, "Sr 4d": 3, "Ba 5d": 2, "the rest": 3}, "shares_of_the_highest_filled_state_percent": {"O 2p": 60, "Ir 5d": 34, "Sr 4d": 2, "Ba 5d": 2, "the rest": 2}, "shares_of_the_lowest_empty_state_percent": {"Ir 5d": 52, "O 2p": 35, "Ba 5d": 5, "Sr 4d": 4, "the rest": 4}}, "ground_state": {"method": "r²SCAN", "program": "our DFT code", "energy_above_hull_meV_per_atom": 89, "magnetic_order": "antiferromagnetic"}, "notes_on_the_results": {"notes": ["The highest energy at which Ba 5p holds most of the states is −11.05 eV, and the next band begins 4.90 eV above that.", "The remaining notes are on the crystal's structure and ground state.", "The ground state's band edges weren't searched for again with spin–orbit coupling, so its gap with that may be too wide.", "Without a U, the gap in r²SCAN of a compound with moments on an open d shell can be several times too narrow."]}, "run_times": {"this_property": ["Our DFT code, r²SCAN single point with density of states, 2 runs (40 atoms, 36 k-points, 324-point k-mesh for the density of states, spin-polarised): 4.6 to 4.8 min each on 16 vCPUs (AMD EPYC).", "Of these, the runs added for the analysis of the shells (methods run: r²SCAN) used 73 vCPU-minutes.", "Of these, the runs added for the analysis of the band edges (methods run: r²SCAN) used 77 vCPU-minutes.", "A calculation may also rest on runs that weren't added for it."]}}